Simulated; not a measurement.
{"formula": "Nb6FePt", "space_group": "Pm-3", "property": "magnetocrystalline anisotropy and orbital moments", "method": {"name": "r²SCAN with spin–orbit coupling, by second variation with a local stand-in for r²SCAN's exchange–correlation kernel in the spins' response", "program": "dft", "known_error": "We haven't tested its orbital moments against measurements."}, "notes": ["In the calculated order, spins are opposed in all of the Fe–Fe pairs at 5.14 Å and in none at 7.27 Å. The real crystal's pattern can be another.", "Orbital moments are means over a site's atoms, within atomic spheres, in second variation, and positive where parallel to the atom's spin.", "The finest k-mesh has 125 points, with 152 empty bands and a smearing of 0.1 eV.", "The remaining notes are on the crystal's structure and ground state.", "r²SCAN puts the magnetic metals Cr, Fe and Co too low in energy beside many of their compounds, so one that has been made can seem unstable, most of all where that element is among its competing phases.", "r²SCAN can give a metal moments that are too large, or that the real one lacks, and can choose the wrong order."], "structure": {"cell": {"a": 5.143}, "sites": [["Nb", "6f", 0.2471, 0, 0.5], ["Fe", "1a", 0, 0, 0], ["Pt", "1b", 0.5, 0.5, 0.5]], "relaxed_in": "r²SCAN", "starting_structure": "a calculated one, made by putting other elements into a structure from the Materials Project or the Crystallography Open Database and relaxing it with the learned potential PET-OMat"}, "values": {"anisotropy_constant_MJ_per_m3": null, "orbital_moments_μB": {"spins along a": {"Fe": 0.055}}}, "ground_state": {"method": "r²SCAN", "program": "dft", "energy_above_hull_meV_per_atom": 21, "magnetic_order": "antiferromagnetic"}, "notes_on_the_results": {"notes": ["Spin–orbit coupling is added to the collinear state by second variation. In r²SCAN the spin moments within atomic spheres are Fe ±2.64 μB.", "The crystal and its order are cubic, so to second order in the coupling no direction is favoured. The fourth-order constant that is left isn't calculated. In a metal it is usually some hundredths of a MJ/m³, but can be much more where an atom has a large orbital moment."]}, "run_times": {"this_property": ["r²SCAN single point with force-theorem magnetic anisotropy (16 atoms, 5×5×5 k-mesh, spin-polarised): 29 s on 16 vCPUs (AMD EPYC)."]}}